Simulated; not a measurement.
{"formula": "CsKBeH4", "space_group": "Cmcm", "property": "relaxed structure and formation energy", "method": {"name": "r²SCAN", "program": "dft", "known_error": "On compounds other than oxides and halides in our tests, it missed measured formation enthalpies by 0.06 eV per atom and volumes by 1.6% on average. Its competing phases and elements may have used any of our builds. Put on one zero, their energies agreed within 0.13 meV per atom in nine of ten, but about one magnetic run in fifty ended in another state."}, "notes": ["A learned potential took the relaxation's first steps, and DFT finished it. No distortion of lower symmetry was looked for, except any that an order of spins or orbitals brings, so the crystal may be unstable against one.", "The hull is built from a list of measured and predicted phases of these elements, in the same method. Most of those were relaxed by a learned potential and then loosely by DFT, which in a few left the potential's cell as it was.", "The formation energy leaves out zero-point energy, which matters with so much hydrogen.", "A label such as H1 counts that element's sites, in the structure's order.", "The formation energy is relative to bcc Cs, bcc K, hcp Be and H₂ molecules.", "Our list of phases has no other structure of this formula, so none was compared.", "The gap in r²SCAN is typically 20 to 30% too narrow, by our tests."], "structure": {"cell": {"a": 5.147, "b": 9.798, "c": 10.325}, "sites": [["Cs", "4a", 0, 0, 0], ["K", "4c", 0, 0.2885, 0.25], ["Be", "4c", 0, 0.6219, 0.25], ["H", "8f", 0, 0.2915, 0.6329], ["H", "8g", 0.2282, 0.5383, 0.25]], "relaxed_in": "r²SCAN", "before_relaxation": {"source": "a calculated one from the Alexandria database", "space_group": "Cmcm", "cell": {"a": 5.13, "b": 9.867, "c": 10.335}, "sites": [["Cs", "4a", 0, 0, 0], ["K", "4c", 0, 0.2911, 0.25], ["Be", "4c", 0, 0.6245, 0.25], ["H", "8f", 0, 0.2901, 0.6329], ["H", "8g", 0.2281, 0.5391, 0.25]]}}, "values": {"formation_energy_eV_per_atom": -0.333, "energy_above_hull_meV_per_atom": 46, "cohesive_energy_eV_per_atom": 2.43, "band_gap_eV": 4.27, "gap_is_direct": true, "least_direct_gap_eV": 4.27, "density_g_per_cm3": 2.36, "volume_Å3_per_atom": 18.59, "magnetic_order": "none", "dimensions_of_bonding": 3, "is_polar": false, "nearest_neighbours_Å": {"Be–H": 1.43, "K–H": 2.71, "Cs–H": 2.96}, "neighbours": {"Cs": "10 H (4 at 2.96, 2 at 3.17 and 4 at 3.56 Å)", "K": "8 H (2 at 2.71, 2 at 2.82 and 4 at 2.95 Å)", "Be": "4 H (2 at 1.43 and 2 at 1.48 Å) [BeH₄ tetrahedron]", "H1": "1 Be at 1.48 Å, 2 K at 2.95 Å and 3 Cs (1 at 3.17 and 2 at 3.56 Å)", "H2": "1 Be at 1.43 Å, 2 K at 2.71 and 2.82 Å and 2 Cs at 2.96 Å"}, "shortest_distances_of_other_pairs_Å": {"K–Be": 3.05, "Cs–K": 3.83, "Cs–Be": 3.84}, "lowest_mixture_of_other_formulas": [{"formula": "Cs2BeH4", "space_group": "Pnma", "share_of_atoms": 0.5, "formation_energy_eV_per_atom": -0.38, "structure_is_by_analogy": true}, {"formula": "K2BeH4", "space_group": "Pnma", "share_of_atoms": 0.5, "formation_energy_eV_per_atom": -0.379, "structure_is_by_analogy": true}], "energy_above_that_mixture_meV_per_atom": 46}, "notes_on_the_results": {"notes": ["No moments survive from a start with parallel spins.", "The band gap is direct, at the zone-boundary point k = (0, 1, 0). The conduction bands are as low at Γ, to within 0.01 eV. Here k is in the reciprocal axes of the conventional cell."]}, "run_times": {"relaxation_and_ground_state": ["The learned potential PET-MAD, first guess at the structure, which DFT may not use (14 atoms): 15 s on 4 vCPUs (AMD EPYC).", "r²SCAN single point, 2 runs (14 atoms): 20 s (48 k-points, spin-polarised) and 26 s (144 k-points) on 4 vCPUs (Intel Xeon).", "r²SCAN relaxation (14 atoms, 48 k-points, 5 steps): 20 s on 4 vCPUs (Intel Xeon).", "r²SCAN single point with band energies (14 atoms, 48 k-points, bands at 72 k-points): 5 s on 16 vCPUs (Intel Xeon).", "r²SCAN single point with band energies (14 atoms, 48 k-points, bands at 8 k-points): 22 s on 4 vCPUs (Intel Xeon).", "Together these used 8.2 vCPU-minutes."]}}